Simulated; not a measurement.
{"material": "amorphous SiO₂/largely crystalline HfO₂ with an oxide layer of In", "family": "dipole layers between amorphous silica and largely crystalline hafnia", "design": {"dopant": "In", "codopant": null, "share": 50}, "added_cations_1e14_per_cm2": {"In": 7.26}, "method": "Learned potentials made this structure. NEP89 quenched the two films, and PET-MAD relaxed them, and then, with every mass set to 25 u, melted the middle of the stack at 5000 K, held it at 3200 K for 4.5 ps, cooled it to 1400 K in 9 ps and then to 100 K, and relaxed it. r²SCAN at 500 eV (PAW, Γ point, dipole correction) then relaxed it for up to 12 steps, towards 0.12 eV/Å. Atoms tagged 0 stayed where the potentials put them, and those tagged 2 moved as one body. The undoped stacks' and crystalline oxides' values were calculated beforehand in the DFT code, with the same PAW files. A threshold shift is the vacuum step of a blank, which is the same stack with a layer of HfO₂, less this stack's.", "check_against_measurements": "This method missed its check: for six elements, differences between mean shifts were 0.32 V off, where 0.25 was allowed and predicting no change gives 0.44. That supports a large change's direction, and not its size. The other quantities are unchecked. No measured shift was compared for In.", "limits": "There is no silicon channel, gate metal or fixed charge, and the layer was put at the interface by hand. The potentials have no explicit long-range electrostatics. PET-MAD's energies favour large dipoles more than r²SCAN's do, so it probably exaggerates differences between layers. The slab's free faces can set its gap. The melt's height is fixed by an assumed volume for each oxide, which the added thickness mostly repeats.", "note": "This is one small glass. Its step scatters from glass to glass by 0.6 to 1.2 V, depending on the layer, so only the mean of many is a prediction. A state's shares are as the DFT code divides it among the atoms, and another division would give other shares.", "zero_of_the_shifts": "The blank only adds HfO₂ to HfO₂, which should shift nothing, yet its vacuum step lies 0.26 ± 0.05 V from that of the stack with no layer, for an unknown cause. So the zero of these shifts is unsure by about that much, and those from the blank were mostly more negative than the measured ones. This layer's mean shift is negative from the blank and positive from the stack with no layer, so the calculation doesn't show which way it moves a threshold.", "threshold_shift_of_all_cells_V": {"mean": -0.026, "standard_error": 0.066, "cells": 124, "mean_from_the_stack_with_no_layer": 0.25}, "r2SCAN": {"vacuum_step_hafnia_less_silica_eV": -0.893, "slab_gap_eV": 2.841, "highest_filled_state_shares": {"O": 0.96, "Si": 0.0, "Hf": 0.04, "In": 0.0}, "lowest_empty_state_shares": {"O": 0.53, "Si": 0.03, "Hf": 0.05, "In": 0.39}, "threshold_shift_V": 0.159, "largest_force_left_eV_per_angstrom": 0.07, "dopants": {"In": {"effective_coordination_number": 4.8, "oxygen_bond_angstrom": 2.139, "share_of_its_oxygens_on_Si": 0.5, "share_of_its_oxygens_on_Hf": 0.56}}, "Si_O_Si_bridges": 41, "oxygens_on_one_Si": 14, "O_O_bonds": 0}, "structure_from_the_learned_potentials": {"cell_angstrom": [10.5, 10.5, 29.0], "elements": "O O Si O O O O O O O Si O O O Si Si O O Si Si O O Si Si O O Si O Si Si O Si Si Si Si Si O Si Si O Si O Si O O O O O Si O O O O O O Si O O O O O O O Si O O Si O O O O O O Hf Hf Hf O O O Hf O O O O O Hf O O O Hf Hf Hf O O O Hf O O O O O Hf O O O O O O O Hf O O O O Hf O Hf O O Hf Hf O O O Hf O O O O O Hf O Hf Hf Hf Hf O Hf O O O Hf O Hf O In In O O O In O O O O In In O O In O In In O", "tags": "10100010110100101111011010000011100011111111101011110000100000100001011122112221211122111112122221211212212122121111121221112222222111121112222111111111111111111111", "positions_angstrom": [[8.508, 8.893, 10.072], [10.096, 2.97, 6.127], [1.003, 9.756, 11.43], [10.276, 7.886, 8.25], [8.275, 9.634, 7.606], [0.673, 5.413, 7.368], [0.011, 4.096, 10.793], [6.567, 9.819, 5.462], [1.184, 6.238, 9.812], [1.832, 0.36, 12.266], [7.968, 6.648, 6.476], [2.039, 5.726, 17.948], [10.433, 0.871, 7.671], [6.603, 4.826, 8.468], [7.328, 6.741, 11.925], [10.237, 1.318, 6.116], [7.197, 5.623, 13.134], [10.252, 2.96, 13.329], [1.162, 3.668, 13.334], [1.384, 4.921, 10.711], [8.426, 7.992, 5.62], [3.682, 1.715, 10.959], [6.363, 4.156, 12.868], [3.906, 7.888, 8.026], [3.634, 6.693, 11.711], [9.047, 0.356, 5.492], [1.273, 0.52, 8.502], [5.052, 3.951, 6.646], [8.095, 9.594, 5.994], [8.754, 8.41, 8.558], [5.832, 4.416, 11.29], [4.457, 7.951, 11.162], [3.124, 2.586, 9.73], [2.573, 0.771, 5.962], [4.541, 2.48, 7.097], [5.128, 10.182, 6.127], [1.299, 8.277, 11.91], [6.066, 0.068, 16.286], [8.576, 9.255, 11.645], [8.428, 7.834, 12.44], [6.935, 4.666, 10.066], [6.05, 7.649, 11.542], [3.059, 1.37, 12.389], [2.661, 4.075, 10.186], [2.457, 2.755, 13.01], [2.347, 10.496, 7.398], [1.478, 5.069, 12.419], [4.578, 6.407, 7.877], [9.469, 3.124, 10.019], [9.661, 1.652, 10.572], [7.772, 5.985, 10.565], [7.899, 3.406, 10.313], [7.896, 7.128, 8.045], [5.435, 1.147, 6.809], [3.135, 2.264, 6.301], [9.962, 4.317, 7.089], [7.533, 10.389, 12.223], [4.354, 2.448, 8.703], [2.32, 7.533, 7.787], [6.473, 6.124, 6.118], [8.878, 5.3, 6.366], [1.109, 0.936, 5.282], [4.213, 8.297, 9.574], [0.96, 6.769, 8.262], [9.624, 3.639, 8.536], [4.681, 8.892, 7.012], [5.628, 5.337, 7.269], [1.794, 1.942, 9.087], [3.78, 10.468, 5.203], [9.96, 10.017, 11.998], [4.265, 1.115, 13.434], [1.118, 10.017, 9.798], [5.794, 5.76, 21.787], [7.049, 2.258, 23.368], [0.652, 5.659, 19.524], [5.632, 2.035, 19.681], [8.517, 5.762, 21.973], [5.795, 2.259, 21.786], [5.757, 0.51, 23.743], [2.106, 5.583, 15.959], [5.755, 7.515, 23.742], [1.86, 0.814, 19.563], [0.735, 6.56, 14.821], [8.901, 7.838, 16.036], [0.502, 4.011, 23.734], [9.633, 7.511, 22.261], [9.828, 5.952, 17.935], [1.985, 4.065, 19.967], [5.772, 1.585, 15.867], [2.896, 0.522, 17.788], [8.362, 0.594, 18.685], [7.051, 9.257, 23.368], [9.88, 0.541, 20.116], [3.269, 2.262, 21.982], [5.798, 9.256, 21.784], [9.632, 4.011, 22.26], [0.503, 0.51, 23.735], [4.912, 10.145, 17.458], [8.519, 9.26, 21.974], [4.825, 4.035, 20.054], [6.705, 0.188, 19.616], [4.381, 7.514, 22.272], [7.604, 10.471, 16.9], [8.199, 7.509, 23.791], [2.944, 4.011, 23.794], [4.838, 5.504, 17.927], [5.756, 4.013, 23.743], [4.18, 2.196, 18.258], [8.196, 4.011, 23.786], [1.794, 9.26, 23.368], [9.545, 3.923, 16.157], [0.502, 7.511, 23.735], [9.235, 9.106, 18.455], [6.453, 7.88, 18.693], [5.749, 5.993, 19.613], [4.383, 0.519, 20.225], [0.674, 2.394, 19.594], [0.545, 5.755, 21.778], [2.447, 1.334, 15.929], [1.795, 5.758, 23.367], [7.051, 5.761, 23.368], [4.468, 7.441, 20.218], [0.969, 10.052, 17.459], [9.856, 4.056, 19.984], [9.632, 0.512, 22.262], [3.267, 9.263, 21.982], [2.943, 0.511, 23.797], [3.268, 5.762, 21.981], [0.542, 2.259, 21.78], [8.198, 0.509, 23.79], [4.383, 0.512, 22.273], [3.631, 4.158, 16.257], [8.235, 7.309, 17.934], [0.804, 9.448, 19.443], [4.997, 9.241, 19.419], [4.384, 4.013, 22.271], [9.814, 2.011, 17.957], [0.433, 2.327, 16.136], [3.511, 6.578, 14.993], [0.544, 9.256, 21.78], [8.515, 2.26, 21.974], [1.796, 2.26, 23.366], [2.941, 7.511, 23.795], [3.364, 4.05, 18.434], [7.344, 2.51, 18.735], [2.26, 7.03, 13.181], [8.837, 1.699, 12.479], [7.332, 5.82, 16.382], [4.204, 9.304, 12.014], [7.227, 2.828, 13.042], [9.758, 9.654, 16.234], [2.94, 9.188, 18.852], [5.236, 4.181, 14.069], [6.001, 9.511, 15.06], [7.621, 5.638, 19.132], [4.092, 2.441, 15.099], [9.272, 5.861, 15.404], [0.273, 7.547, 19.986], [10.006, 0.855, 15.216], [8.6, 4.047, 18.079], [1.394, 3.945, 14.938], [5.667, 10.082, 13.166], [5.344, 5.504, 15.79], [1.635, 2.886, 17.794]]}, "structure_after_r2SCAN": {"cell_angstrom": [10.5, 10.5, 29.0], "elements": "O O Si O O O O O O O Si O O O Si Si O O Si Si O O Si Si O O Si O Si Si O Si Si Si Si Si O Si Si O Si O Si O O O O O Si O O O O O O Si O O O O O O O Si O O Si O O O O O O Hf Hf Hf O O O Hf O O O O O Hf O O O Hf Hf Hf O O O Hf O O O O O Hf O O O O O O O Hf O O O O Hf O Hf O O Hf Hf O O O Hf O O O O O Hf O Hf Hf Hf Hf O Hf O O O Hf O Hf O In In O O O In O O O O In In O O In O In In O", "tags": "10100010110100101111011010000011100011111111101011110000100000100001011122112221211122111112122221211212212122121111121221112222222111121112222111111111111111111111", "positions_angstrom": [[8.479, 8.903, 10.062], [10.096, 2.97, 6.127], [0.864, 9.878, 11.401], [10.276, 7.886, 8.25], [8.275, 9.634, 7.606], [0.673, 5.413, 7.368], [0.152, 4.004, 10.76], [6.567, 9.819, 5.462], [1.143, 6.273, 9.793], [1.649, 0.501, 12.258], [7.968, 6.648, 6.476], [1.739, 6.174, 17.682], [10.433, 0.871, 7.671], [6.603, 4.826, 8.468], [7.301, 6.785, 11.877], [10.237, 1.318, 6.116], [7.272, 5.658, 13.092], [10.193, 3.159, 13.343], [1.072, 3.922, 13.198], [1.438, 4.965, 10.645], [8.426, 7.992, 5.62], [3.565, 1.735, 10.929], [6.348, 4.214, 12.832], [3.906, 7.888, 8.026], [3.543, 6.66, 11.51], [9.047, 0.356, 5.492], [1.273, 0.52, 8.502], [5.052, 3.951, 6.646], [8.095, 9.594, 5.994], [8.754, 8.41, 8.558], [5.85, 4.511, 11.256], [4.41, 7.929, 11.096], [3.097, 2.621, 9.68], [2.573, 0.771, 5.962], [4.541, 2.48, 7.097], [5.128, 10.182, 6.127], [1.194, 8.38, 11.73], [5.742, 0.34, 16.016], [8.472, 9.307, 11.627], [8.363, 7.884, 12.433], [6.967, 4.721, 10.052], [5.985, 7.644, 11.53], [2.878, 1.509, 12.354], [2.716, 4.141, 10.094], [2.344, 2.957, 12.898], [2.347, 10.496, 7.398], [1.441, 5.267, 12.299], [4.578, 6.407, 7.877], [9.489, 3.115, 10.042], [9.599, 1.672, 10.69], [7.781, 6.067, 10.517], [7.951, 3.503, 10.34], [7.896, 7.128, 8.045], [5.435, 1.147, 6.809], [3.135, 2.264, 6.301], [9.962, 4.317, 7.089], [7.392, 10.412, 12.152], [4.354, 2.448, 8.703], [2.32, 7.533, 7.787], [6.473, 6.124, 6.118], [8.878, 5.3, 6.366], [1.109, 0.936, 5.282], [4.25, 8.371, 9.532], [0.96, 6.769, 8.262], [9.624, 3.639, 8.536], [4.681, 8.892, 7.012], [5.628, 5.337, 7.269], [1.773, 1.976, 9.032], [3.78, 10.468, 5.203], [9.845, 10.052, 12.037], [4.069, 1.218, 13.379], [1.026, 10.08, 9.784], [5.433, 6.186, 21.394], [6.688, 2.684, 22.976], [0.286, 6.069, 19.169], [5.28, 2.451, 19.296], [8.156, 6.188, 21.581], [5.434, 2.685, 21.394], [5.396, 0.935, 23.35], [1.839, 6.013, 15.717], [5.394, 7.941, 23.35], [1.483, 1.236, 19.191], [0.496, 6.894, 14.536], [8.598, 8.194, 15.653], [0.141, 4.437, 23.342], [9.272, 7.936, 21.869], [9.52, 6.335, 17.555], [1.613, 4.446, 19.623], [5.53, 1.866, 15.602], [2.53, 0.901, 17.457], [8.008, 1.008, 18.316], [6.69, 9.683, 22.976], [9.511, 0.97, 19.728], [2.908, 2.687, 21.59], [5.436, 9.681, 21.392], [9.27, 4.436, 21.868], [0.142, 0.936, 23.343], [4.554, 10.495, 17.155], [8.158, 9.685, 21.582], [4.474, 4.444, 19.687], [6.352, 0.626, 19.252], [4.02, 7.939, 21.88], [7.292, 10.758, 16.584], [7.837, 7.934, 23.399], [2.582, 4.436, 23.402], [4.504, 5.926, 17.608], [5.394, 4.439, 23.351], [3.814, 2.602, 17.875], [7.835, 4.436, 23.394], [1.433, 9.685, 22.975], [9.195, 4.313, 15.736], [0.14, 7.936, 23.343], [8.935, 9.51, 18.08], [6.152, 8.302, 18.375], [5.437, 6.43, 19.257], [4.013, 0.935, 19.82], [0.295, 2.812, 19.192], [0.184, 6.18, 21.386], [2.097, 1.71, 15.59], [1.434, 6.184, 22.974], [6.689, 6.186, 22.975], [4.104, 7.853, 19.832], [0.599, 10.515, 17.07], [9.482, 4.457, 19.589], [9.271, 0.937, 21.87], [2.906, 9.689, 21.59], [2.582, 0.937, 23.405], [2.906, 6.188, 21.588], [0.181, 2.684, 21.388], [7.837, 0.935, 23.397], [4.022, 0.937, 21.881], [3.362, 4.544, 15.973], [7.918, 7.684, 17.557], [0.433, 9.846, 19.078], [4.66, 9.64, 19.087], [4.022, 4.439, 21.878], [9.43, 2.397, 17.519], [0.061, 2.72, 15.719], [3.324, 6.957, 14.771], [0.183, 9.682, 21.388], [8.154, 2.685, 21.581], [1.435, 2.686, 22.974], [2.58, 7.936, 23.403], [3.017, 4.455, 18.119], [6.986, 2.928, 18.341], [2.241, 7.277, 12.983], [8.832, 1.682, 12.68], [7.053, 6.212, 16.09], [4.033, 9.203, 12.027], [7.158, 2.866, 13.012], [9.413, 10.019, 15.893], [2.518, 9.574, 18.498], [5.146, 4.381, 13.931], [5.674, 9.684, 14.894], [7.306, 6.052, 18.78], [3.848, 2.767, 14.927], [8.955, 6.247, 14.945], [-0.158, 7.951, 19.63], [9.547, 1.176, 14.735], [8.234, 4.47, 17.651], [1.213, 4.325, 14.763], [5.485, 10.239, 12.986], [5.079, 5.859, 15.532], [1.231, 3.34, 17.404]]}, "run_times": ["melt and quench of 2 cells with the learned potential PET-MAD, 64 runs (164 atoms): 2,241 to 4,167 s each on 4 vCPUs (AMD EPYC, Intel Xeon).", "r²SCAN relaxation, 127 runs (164 atoms): 98 to 1,196 s each on 16 vCPUs (AMD EPYC, Intel Xeon).", "HSE06 single point, 4 runs (164 atoms): 420 to 508 s each on 16 vCPUs (AMD EPYC)."]}